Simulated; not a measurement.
{"formula": "Pb3Po2I2", "space_group": "C2/m", "property": "effective masses", "method": {"name": "r²SCAN+rVV10 without spin–orbit coupling or phonons, as the bare bands' conductivity masses, averaged over each edge's carriers at 300 K", "program": "The DFT code and BoltzTraP2 26.3.1", "known_error": "In our tests on two lead chalcogenides, of whose gaps spin–orbit coupling takes much, masses without it were about four times the measured ones or more."}, "notes": ["A carrier's mass is the harmonic mean over directions.", "The distance to the next band is the least at one k-point, among the states within 0.1 eV of the edge.", "Coordinates of k are in the reciprocal axes of the conventional cell.", "The remaining notes are on the crystal's structure and ground state.", "Nearly all the compounds of Po from which the hull is built are copies of like elements' compounds, so a missing competing phase is likelier than usual.", "Without spin–orbit coupling, the gap in r²SCAN+rVV10 of a compound of Pb, Bi or Po can be far wider than the real one, as it is in PbTe and Bi₂Te₃.", "With spin–orbit coupling a gap in r²SCAN+rVV10 is usually too narrow, so it needn't be nearer the real one than the gap without."], "caution": "Some of these results are doubtful; see the notes after them.", "structure": {"cell": {"a": 15.279, "b": 4.649, "c": 7.893, "beta": 99.43}, "sites": [["Pb", "2a", 0, 0, 0], ["Pb", "4i", 0.2606, 0, 0.7798], ["Po", "4i", 0.3788, 0, 0.1478], ["I", "4i", 0.1183, 0, 0.3775]], "relaxed_in": "r²SCAN+rVV10", "starting_structure": "a guess, made by putting other elements into another crystal's structure, with its cell estimated from like compounds, by learned potentials and a fit to DFT's volumes"}, "values": {"electron_mass_mₑ": 0.23, "electron_masses_by_direction_mₑ": {"along b": 0.13, "at 6° from a": 0.28, "at 6° from the normal to the ab plane": 0.73}, "electron_density_of_states_mass_mₑ": 0.42, "effective_density_of_conduction_states_at_300_K_per_cm3": 6.8e+18, "conduction_bottom_at": "near k = (0.86, 0, 0.18)", "distance_to_the_next_conduction_band_eV": 0.47, "hole_mass_mₑ": 0.19, "hole_masses_by_direction_mₑ": {"along b": 0.096, "at 11° from a": 0.2, "at 11° from the normal to the ab plane": 3.1}, "hole_density_of_states_mass_mₑ": 0.38, "effective_density_of_valence_states_at_300_K_per_cm3": 5.8e+18, "valence_top_at": "zone-boundary point k = (1, 0, −0.5)", "distance_to_the_next_valence_band_eV": 0.56}, "ground_state": {"method": "r²SCAN+rVV10", "program": "dft", "energy_above_hull_meV_per_atom": 24, "magnetic_order": "none"}, "notes_on_the_results": {"notes": ["Spin–orbit coupling, which is left out, takes much of HSE06's gap, so the real masses may be far from these, and even several times lighter.", "Spin–orbit coupling may invert these bands, which would make these masses false."]}, "run_times": {"this_property": ["r²SCAN+rVV10 single point with band energies, 2 runs (7 atoms, 36 k-points): 11 s (bands at 1 k-point) and 15 s (bands at 60 k-points) on 4 vCPUs (AMD EPYC).", "r²SCAN+rVV10 single point with band energies, 5 runs (7 atoms, 36 k-points): from 9 s (bands at 114 k-points) to 29 s (bands at 255 k-points) on 16 vCPUs, summing to 1.8 min.", "BoltzTraP2, band interpolation and Boltzmann transport (7 atoms, 2 bands, 676 irreducible k-points): 24 s on 4 vCPUs (Intel Xeon).", "Together these used 32 vCPU-minutes."]}}